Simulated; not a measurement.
{"formula": "Y4Rh3Zn", "space_group": "Pmmm", "property": "surface energy and work function", "of": {"face": "(0 0 1)", "terminations": ["YRh, with YRh at 2.39 Å and YRh at 4.78 Å beneath it as cut", "YZn, with YRh at 2.48 Å beneath it as cut"]}, "method": {"name": "r²SCAN on a slab", "program": "dft", "known_error": "In our r²SCAN tests, work functions were 0.2 eV too low on average and up to 0.7 (37 faces of 16 crystals), and five elements' mean surface energies within 21% of measurement; compounds' are untested."}, "notes": ["The surface stress is rough: in our test on one face of a metal, it went from 0.8 to 1.9 N/m with the mesh and the thickness.", "The cut breaks 11.9 Rh–Zn (3.46 Å), 11.9 Y–Rh (3.00 Å), 11.9 Y–Y (3.50 Å) and 11.9 Y–Zn (3.04 Å) bonds per nm², for the two new faces together.", "The slab's two sides differ, so its energy and stress are their means, and any pair of numbers is in the order of the terminations.", "The slab is bare and stoichiometric. A learned potential (PET-OMat) chose its cut and starting positions, from which r²SCAN relaxed it, with its middle held. A reconstruction may have been missed, and no other thickness was tried."], "values": {"mean_surface_energy_J_per_m2": 1.28, "work_function_eV": [3.53, 3.49], "mean_tensile_surface_stress_averaged_over_directions_N_per_m": 1.3, "outer_atoms_move_out_from_slab_middle_A": [{"Rh": -0.25, "Y": 0.07}, {"Y": -0.03, "Zn": -0.09}]}, "structure": {"cell": {"a": 3.454, "b": 4.879, "c": 9.734}, "sites": [["Y", "1a", 0, 0, 0], ["Y", "1c", 0, 0, 0.5], ["Y", "2r", 0, 0.5, 0.2427], ["Rh", "1f", 0.5, 0.5, 0], ["Rh", "2s", 0.5, 0, 0.2486], ["Zn", "1h", 0.5, 0.5, 0.5]], "relaxed_in": "r²SCAN", "starting_structure": "a guess, made by putting other elements into another crystal's structure, and relaxing or resizing it with learned potentials", "slab": {"atoms": 16, "thickness_A": 19.5, "surface_cell": {"a": 3.45, "b": 4.88, "gamma": 90.0}}}, "ground_state": {"method": "r²SCAN", "program": "dft", "energy_above_hull_meV_per_atom": 18, "magnetic_order": "none"}, "notes_on_the_results": {"notes": ["Another cut of this face gives 1.36 J/m², as the mean of its two sides."]}, "run_times": {"this_property": ["The learned potential PET-OMat, first guess at the structure, which DFT may not use (8 atoms): 10 s on 4 vCPUs (AMD EPYC).", "The learned potential PET-OMat, screening and relaxations of candidate slabs, 3 runs (at most 112 atoms): from 27 s (1 face) to 3.1 min (12 faces) on 16 vCPUs, summing to 4.4 min.", "r²SCAN relaxation in a fixed cell, 6 runs (cell with vacuum): from 18 s (16 atoms, 88 k-points, 4 steps) to 3.7 min (48 atoms, 24 k-points, 5 steps) on 16 vCPUs, summing to 9.2 min.", "r²SCAN single point, 10 runs: from 13 s (8 atoms, 1,344 k-points) to 3.9 min (48 atoms, 40 k-points, cell with vacuum) on 16 vCPUs, summing to 8.9 min.", "Together these used 6.0 vCPU-hours.", "These runs were for 6 cuts of its faces together."]}}